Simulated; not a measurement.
{"formula": "KOCN", "space_group": "R3m", "property": "Bader charges", "method": {"name": "r²SCAN, with Bader's analysis of the density", "program": "our DFT code", "known_error": "In our tests on over 100 crystals, our DFT code's and VASP's mean charges of an element differed by 0.01 e in the median, and by about 0.3 e at most, in perchlorates, where our DFT code's match a calculation with all the electrons."}, "notes": ["A Bader charge is not an oxidation state: in a salt it's usually smaller, and in an alloy it also counts how the atoms share the space.", "Our own script averages the atoms' charges, and gives any maximum of the density on a bond between two like atoms of a non-metal or metalloid to those atoms.", "The remaining notes are on the crystal's structure and ground state.", "The gap in r²SCAN is typically 20 to 30% too narrow, by our tests."], "caution": "The crystal's structure or ground state is in some doubt; see the notes after the results.", "structure": {"cell": {"a": 4.149, "c": 15.941}, "sites": [["K", "3a", 0, 0, 0], ["C", "3a", 0, 0, 0.4977], ["O", "3a", 0, 0, 0.5741], ["N", "3a", 0, 0, 0.4233]], "relaxed_in": "r²SCAN", "starting_structure": "a calculated one from the Open Quantum Materials Database"}, "values": {"mean_charges_e": {"K": 0.89, "C": 1.95, "O": -1.32, "N": -1.52}, "mean_basin_volumes_Å3": {"K": 20.9, "C": 7.4, "O": 20.3, "N": 24.5}}, "ground_state": {"method": "r²SCAN", "program": "our DFT code", "energy_above_hull_meV_per_atom": 64, "magnetic_order": "none"}, "notes_on_the_results": {"notes": ["The basins leave out 8% of the cell, where the density is under 0.001 electrons per bohr³.", "The remaining notes are on the crystal's structure and ground state.", "The crystal lies 64 meV per atom above another structure of this formula, one from our own calculations in space group R-3c."]}, "run_times": {"this_property": ["Our DFT code, r²SCAN single point with Bader charges (4 atoms, 675 k-points): 11 s on 4 vCPUs (Intel Xeon)."]}}